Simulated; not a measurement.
{"formula": "LiNiPO4", "space_group": "Pnma", "property": "the optical frequencies, with the atoms that move in each", "method": {"name": "lattice dynamics at Γ, starting from the crystal as relaxed in HSE06+D3", "program": "our DFT code", "run_in": "HSE06+D3", "as_run": ["Our DFT code calculated the vibrations at Γ by perturbation theory in HSE06+D3, for the relaxed crystal, in its magnetic order. The force constants come from a coarser k-mesh than usual, on which soft polar vibrations come out too soft."], "in_general": "The harmonic frequencies at the zone centre of the primitive cell are calculated in the ground state's own method and magnetic order, for a metal or an insulator. They leave out the longitudinal shift, anharmonicity and the rest of the zone, so they can't show that a crystal is stable. Against 15 or more crystals' measurements, r²SCAN's and HSE06's highest frequency was typically 2 or 3% off, more if soft. Our DFT code gives the force constants, or VASP the forces on displaced atoms, from which our own scripts take them. The scripts impose the crystal's symmetry and the acoustic sum rule, and find the modes."}, "notes": ["Our DFT code calculated the vibrations at Γ by perturbation theory in HSE06+D3, for the relaxed crystal, in its magnetic order. The force constants come from a coarser k-mesh than usual, on which soft polar vibrations come out too soft."], "caution": "Some of these results are doubtful; see the notes after them.", "values": {"lowest_optical_vibration_at_Γ_in_cm⁻¹": 117, "highest_vibration_at_Γ_without_the_longitudinal_shift_in_cm⁻¹": 1171}, "structure": {"cell": {"a": 9.966, "b": 5.799, "c": 4.633}, "sites": [["Li", "4a", 0, 0, 0], ["Ni", "4c", 0.2254, 0.25, 0.4827], ["P", "4c", 0.4073, 0.25, 0.9158], ["O", "4c", 0.0505, 0.25, 0.7057], ["O", "4c", 0.4026, 0.25, 0.2428], ["O", "8d", 0.1644, 0.5405, 0.2743]], "relaxed_in": "HSE06+D3", "starting_structure": "a measured one from the Crystallography Open Database"}, "notes_on_the_results": {"notes": ["Optical vibrations at Γ in cm⁻¹, each with the element that has the largest share of its kinetic energy: 117 (54% Ni), 124 (61% Ni), 128 (43% O), 165 (54% O), 175 (71% Ni), 179 (64% Ni), 186 (45% O), 188 (67% O), 197 (45% O), 198 (82% Ni), 202 (86% O), 204 (56% Ni), 205 (56% Li), 207 (91% Ni), 220 (70% Li), 229 (54% Li), 229 (40% O), 247 (45% O), 250 (42% Li), 256 (81% Li), 259 (59% O), 263 (32% Li), 265 (88% O), 265 (63% O), 266 (50% O), 268 (57% O), 279 (47% Li), 292 (40% O), 301 (60% O), 313 (93% O), 315 (35% Li), 316 (72% Li), 316 (53% Ni), 330 (92% O), 331 (52% Li), 332 (89% O), 336 (76% O), 361 (84% O), 366 (90% O), 367 (55% O), 376 (48% Li), 431 (97% O), 451 (96% O), 459 (67% O), 460 (60% Li), 465 (51% Li), 467 (95% O), 474 (74% O), 474 (98% O), 506 (89% O), 510 (77% Li), 526 (70% Li), 527 (95% O), 546 (63% O), 548 (60% O), 578 (65% O), 582 (78% O), 584 (79% O), 596 (82% O), 597 (82% O), 604 (79% O), 644 (77% O), 649 (64% O), 663 (67% O), 664 (79% O), 960 (98% O), 961 (99% O), 967 (98% O), 967 (98% O), 971 (60% O), 979 (58% O), 999 (58% O), 1007 (57% O), 1034 (59% O), 1044 (58% O), 1054 (61% O), 1101 (58% O), 1102 (56% O), 1116 (58% O), 1127 (55% O), 1171 (56% O). In a polar crystal these are the transverse frequencies.", "Each element's frequency in cm⁻¹, if one of its atoms moved in every primitive cell, all in step, with the other atoms held, as a root mean square over sites and directions: Li 376, Ni 236, P 753 and O 613. The root mean square of all the frequencies at Γ, with the three acoustic ones as zero, is 569 cm⁻¹."], "on_the_method": {"caveats": ["D3's coefficients change steeply with this crystal's size, which may have given it a false cell, energy, modulus or magnetic order."]}}, "run_times": {"this_calculation": ["Our DFT code, HSE06+D3 DFPT Γ-point phonons with their ground state (28 atoms, 18 k-points, spin-polarised): 80 min on 32 vCPUs (Intel Xeon)."]}}